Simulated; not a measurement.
{"formula": "SrInAs", "space_group": "Pnma", "property": "Seebeck coefficient against doping and temperature", "of": {"carriers": "holes"}, "method": {"name": "Boltzmann equation at a constant relaxation time, on r²SCAN's bands with spin–orbit coupling and without rVV10", "program": "The DFT code and BoltzTraP2 26.3.1", "known_error": "In our tests on six undoped semimetals at 300 K, it had the wrong sign in four, and missed the measured coefficients by 9 to 177 μV/K. In later tests with the DFT code on ScAs and WSi₂, whose bands overlap by over 1 eV, it had the right signs, and missed their small coefficients by up to 7 μV/K. Our only test on a doped crystal whose bands overlap by over 0.1 eV in r²SCAN was Cu₃SbSe₄, which is really a semiconductor, and there it missed measured coefficients by up to 340 μV/K. Our checks add no k-points between the lines that a note describes, so a value can occasionally be off by several times what they show, above all where many bands cross near an edge, as in a supercell."}, "notes": ["Each mass is that of one parabolic band with as many holes and the same conductivity or Seebeck coefficient. Those are of the holes alone, and count the undoped crystal's own among them.", "The values without an axis are for grains of all orientations side by side.", "While one sign of carrier conducts, the coefficient depends on how the relaxation time changes with energy, and not on its length. The second set of values has scattering in proportion to the density of states, which in doped crystals missed measurements by more, nearly always falling short, and sometimes had the wrong sign. Among undoped semimetals it had the measured sign in CoSi, NbP, NbAs, TaAs and ScAs, but on r²SCAN's bands not in Fe₂VAl.", "Doping only moves the Fermi level in the static crystal's bands, which is crude at 10²¹ per cm³. Phonon drag and polarons are left out, and whether the crystal can be so doped or so heated isn't calculated."], "caution": "Some of these results are doubtful; see the notes after them.", "values": {"net_doping_per_cm3": [1e+18, 1e+19, 1e+20, 1e+21], "seebeck_coefficient_microvolt_per_K": {"300 K": [-10, -9, -3, 12], "600 K": [-6, -5, 4, 25], "900 K": [-2, -1, 7, 35]}, "seebeck_coefficient_with_scattering_by_density_of_states_microvolt_per_K": {"300 K": [8, 9, 21, 11], "600 K": [41, 42, 51, 25], "900 K": [63, 63, 68, 37]}, "seebeck_coefficient_by_axis_microvolt_per_K": {"a": {"300 K": [-42, -42, -38, null], "600 K": [-68, -67, -62, null], "900 K": [-78, -78, -72, null]}, "b": {"300 K": [24, 24, 27, 11], "600 K": [51, 52, 55, 25], "900 K": [65, 66, 68, 37]}, "c": {"300 K": [null, null, null, null], "600 K": [-81, -80, -75, null], "900 K": [-91, -91, -86, null]}}, "conductivity_over_relaxation_time_1e18_per_ohm_m_s": {"300 K": [36, 36, 35, 75], "600 K": [40, 40, 40, 74], "900 K": [46, 46, 46, 74]}, "conductivity_over_relaxation_time_by_axis_1e18_per_ohm_m_s": {"a": {"300 K": [20, 20, 18, null], "600 K": [22, 22, 20, null], "900 K": [25, 25, 23, null]}, "b": {"300 K": [59, 59, 63, 180], "600 K": [66, 67, 72, 180], "900 K": [77, 77, 83, 170]}, "c": {"300 K": [29, 29, 25, null], "600 K": [33, 33, 29, null], "900 K": [37, 37, 34, null]}}, "undoped_seebeck_coefficient_microvolt_per_K": {"300 K": -10, "600 K": -6, "900 K": -2}, "undoped_seebeck_coefficient_with_scattering_by_density_of_states_microvolt_per_K": {"300 K": 8, "600 K": 41, "900 K": 62}, "undoped_seebeck_coefficient_by_axis_microvolt_per_K": {"a": {"300 K": -42, "600 K": -68, "900 K": -78}, "b": {"300 K": 24, "600 K": 51, "900 K": 65}, "c": {"300 K": null, "600 K": -81, "900 K": -91}}, "undoped_conductivity_over_relaxation_time_1e18_per_ohm_m_s": {"300 K": 36, "600 K": 40, "900 K": 46}, "undoped_conductivity_over_relaxation_time_by_axis_1e18_per_ohm_m_s": {"a": {"300 K": 20, "600 K": 22, "900 K": 25}, "b": {"300 K": 59, "600 K": 66, "900 K": 77}, "c": {"300 K": 29, "600 K": 33, "900 K": 37}}, "undoped_carriers_of_each_sign_per_cm3": {"300 K": 1.7e+20, "600 K": 2.2e+20, "900 K": 2.9e+20}, "fermi_level_below_the_valence_band_top_eV": {"300 K": [0.22, 0.23, 0.25, 0.53], "600 K": [0.23, 0.23, 0.25, 0.53], "900 K": [0.24, 0.25, 0.27, 0.53]}, "conductivity_mass_in_electron_masses": {"300 K": [0.22, 0.22, 0.24, 0.37], "600 K": [0.26, 0.26, 0.27, 0.38], "900 K": [0.29, 0.29, 0.3, 0.39]}, "seebeck_mass_in_electron_masses": {"300 K": [0.56, 0.56, 0.59, 0.4], "600 K": [0.61, 0.61, 0.63, 0.44], "900 K": [0.61, 0.61, 0.61, 0.45]}, "highest_power_factor_over_relaxation_time_1e10_W_per_m_K2_s": {"300 K": 3.9, "600 K": 7.9, "900 K": 10}, "doping_at_that_power_factor_per_cm3": {"300 K": 5e+20, "600 K": 7e+20, "900 K": 8e+20}, "seebeck_coefficient_at_that_power_factor_microvolt_per_K": {"300 K": 28, "600 K": 37, "900 K": 40}, "overlap_of_these_bands_eV": 0.3}, "structure": {"cell": {"a": 7.636, "b": 4.829, "c": 9.417}, "sites": [["Sr", "4c", 0.134, 0.25, 0.1635], ["In", "4c", 0.4894, 0.25, 0.9233], ["As", "4c", 0.1481, 0.25, 0.8291]], "relaxed_in": "r²SCAN+rVV10", "starting_structure": "a calculated one from the Alexandria database"}, "ground_state": {"method": "r²SCAN+rVV10", "program": "dft", "energy_above_hull_meV_per_atom": 13, "magnetic_order": "none"}, "notes_on_the_results": {"notes": ["The undoped crystal's own electrons and holes change the coefficient by 10 μV/K or more up to 10²⁰ per cm³ at 300 K, up to 10²⁰ at 600 K and up to 10²⁰ at 900 K, and the second set's often at heavier doping and lower temperature too. Those values, of which some even have their sign reversed, hang on the overlap, and on giving electrons and holes the same relaxation time. r²SCAN can close a real gap. HSE06 gives these bands no gap.", "The bands have an overlap of 0.30 eV, against an overlap of 0.30 eV without spin–orbit coupling. A narrow gap or an overlap can change much with the method, and these results with it.", "Within 0.3 eV of their top, the valence bands have maxima at a point near k = (0.33, 0, 0) (2 valleys) and at a point near k = (0.13, 0, 0.31) (4 valleys, 0.12 eV lower). Here k is in the reciprocal axes of the conventional cell. Valleys with a barrier of under 15 meV between them count as one. Where two bands cross, the interpolation can make the crossing look like a valley.", "The sums count the calculated bands' states within 1.2 eV of the band edges, with BoltzTraP2's limit on the Fermi function's argument (fd._FD_XMAX) set to 60. For the second set, our script finds the mean squared velocity at each energy in bins of 0.005 meV, on up to eight randomly shifted k-meshes.", "BoltzTraP2 interpolated the bands from 1,627 k-points that symmetry leaves distinct, and misses further points near the edges by about 2 meV. The crystal's lattice planes lie up to 9.4 Å apart, so each k-point near a band edge was put on a line of 12 across the zone, at right angles to those planes. As a check, the sums were repeated with lines of half as many, and with a Fourier series that is smoother from one line to the next, and on a coarser mesh of the interpolated bands, each time with other random shifts. That changes the given tables of Seebeck coefficients and conductivities by 5% or less, with a coefficient's size taken as at least 86 μV/K and at most 500. Any that it changes by over 5%, or doesn't give, is null, as is an axis's coefficient wherever its conductivity is. So is any mass or power factor that rests on one, or itself changes by over 10%, or whose best doping isn't settled.", "If the real crystal has a gap, even HSE06 may leave it too narrow or closed, since the structure was relaxed without one, which can move the bonds that set it.", "The undoped values hang on the overlap, and the coefficient above all on the assumption that electrons and holes have the same relaxation time. At 300, 600 and 900 K the two sets disagree even in its sign, so the bands alone don't settle it.", "The highest power factor is sought among the dopings of 10¹⁷ to 10²¹ per cm³ that give the coefficient the carriers' own sign, and leave the Fermi level within 0.5 eV of the overlap. At 300, 600 and 900 K its coefficient is under 100 μV/K in size, so the carriers' own conduction of heat would leave a poor thermoelectric."]}, "run_times": {"this_property": ["r²SCAN single point, 2 runs (12 atoms): 11 s (45 k-points) and 29 s (240 k-points) on 4 vCPUs (AMD EPYC).", "r²SCAN single point with band energies, 2 runs (12 atoms, 144 k-points): 21 s (bands at 137 k-points) and 38 s (bands at 398 k-points) on 16 vCPUs (AMD EPYC).", "r²SCAN single point with band energies, 2 runs (12 atoms, 144 k-points): 23 s (bands at 21 k-points) and 28 s (bands at 15 k-points) on 4 vCPUs (AMD EPYC).", "r²SCAN+SOC single point with band energies, 6 runs (12 atoms, 144 k-points): from 21 s (bands at 28 k-points) to 1.9 min (bands at 124 k-points) on 16 vCPUs, summing to 7.3 min.", "r²SCAN+SOC single point with band energies, 4 runs (12 atoms, 144 k-points): from 2.1 min (bands at 248 k-points) to 4.3 min (bands at 249 k-points) on 16 vCPUs (Intel Xeon), summing to 12 min.", "BoltzTraP2, band interpolation and Boltzmann transport, 4 runs (12 atoms, 9 bands): from 20 s to 63 s (both of those: 1,627 irreducible k-points) on 4 vCPUs, summing to 2.6 min.", "BoltzTraP2, band interpolation and search for valleys (12 atoms, 9 bands, 640 irreducible k-points): 9 s on 4 vCPUs (Intel Xeon).", "Together these used 5.6 vCPU-hours."]}}